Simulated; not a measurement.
{"formula": "TiV3C", "space_group": "Pnma", "property": "Bader charges", "method": {"name": "r²SCAN, with Bader's analysis of the density", "program": "our DFT code", "known_error": "In our tests on over 100 crystals, our DFT code's and VASP's mean charges of an element differed by 0.01 e in the median, and by about 0.3 e at most, in perchlorates, where our DFT code's match a calculation with all the electrons."}, "notes": ["Sites are numbered by element in the order of the structure's list, and are given only where an element's atoms differ by 0.05 e or more.", "A Bader charge is not an oxidation state: in a salt it's usually smaller, and in an alloy it also counts how the atoms share the space.", "Our own script averages the atoms' charges, and gives any maximum of the density on a bond between two like atoms of a non-metal or metalloid to those atoms.", "Electrons between the atoms, as in an electride, count as an atom's unless the density has a maximum there."], "values": {"mean_charges_e": {"Ti": 1.14, "V": 0.26, "C": -1.94}, "charges_of_unlike_sites_e": {"V1": 0.43, "V2": 0.28, "V3": 0.08}, "mean_basin_volumes_Å3": {"Ti": 11.6, "V": 12.4, "C": 11.3}}, "structure": {"cell": {"a": 7.647, "b": 3.038, "c": 10.35}, "sites": [["Ti", "4c", 0.1785, 0.25, 0.0224], ["V", "4c", 0.0524, 0.25, 0.42], ["V", "4c", 0.3464, 0.25, 0.2815], ["V", "4c", 0.4013, 0.25, 0.7299], ["C", "4c", 0.1397, 0.25, 0.6302]], "relaxed_in": "r²SCAN", "starting_structure": "a calculated one from the Alexandria database"}, "ground_state": {"method": "r²SCAN", "program": "our DFT code", "energy_above_hull_meV_per_atom": 83, "magnetic_order": "none"}, "run_times": {"this_property": ["Our DFT code, r²SCAN single point with Bader charges (20 atoms, 384 k-points): 33 s on 16 vCPUs (AMD EPYC)."]}}